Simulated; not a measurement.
{"formula": "KHgAuS2", "space_group": "P2/c", "property": "effective masses", "method": {"name": "r²SCAN+rVV10 without spin–orbit coupling or phonons, as the bare bands' conductivity masses, averaged over each edge's carriers at 300 K", "program": "The DFT code and BoltzTraP2 26.3.1", "known_error": "In our tests against HSE06 with spin–orbit coupling, r²SCAN's mean masses were 8% off for the electrons of 12 semiconductors and 13% off for the holes of nine, which were mostly too light."}, "notes": ["A carrier's mass is the harmonic mean over directions.", "The distance to the next band is the least at one k-point, among the states within 0.1 eV of the edge.", "Spin–orbit coupling on its heavy atoms can change the masses markedly.", "Coordinates of k are in the reciprocal axes of the conventional cell.", "The remaining notes are on the crystal's structure and ground state.", "The gap in r²SCAN+rVV10 is typically 20 to 30% too narrow, by our tests."], "values": {"electron_mass_mₑ": 0.74, "electron_masses_by_direction_mₑ": {"at 7° from [101]": 0.49, "at 2° from [10−1]": 0.69, "along b": 1.6}, "electron_density_of_states_mass_mₑ": 1.3, "effective_density_of_conduction_states_at_300_K_per_cm3": 3.7e+19, "conduction_bottom_at": "near k = (0, 0.14, 0)", "distance_to_the_next_conduction_band_eV": 0.0, "hole_mass_mₑ": 0.86, "hole_masses_by_direction_mₑ": {"normal to the bc plane": 0.73, "along b": 0.77, "along c": 1.2}, "hole_density_of_states_mass_mₑ": 0.84, "effective_density_of_valence_states_at_300_K_per_cm3": 1.9e+19, "valence_top_at": "zone-boundary point k = (0.5, 0.5, 0)", "distance_to_the_next_valence_band_eV": 0.64}, "structure": {"cell": {"a": 6.721, "b": 5.405, "c": 7.324, "beta": 105.38}, "sites": [["K", "2e", 0, 0.3012, 0.25], ["Hg", "2f", 0.5, 0.9883, 0.25], ["Au", "2b", 0.5, 0.5, 0], ["S", "4g", 0.2535, 0.192, 0.9486]], "relaxed_in": "r²SCAN+rVV10", "starting_structure": "a calculated one from the Alexandria database"}, "ground_state": {"method": "r²SCAN+rVV10", "program": "dft", "energy_above_hull_meV_per_atom": 33, "magnetic_order": "none"}, "run_times": {"this_property": ["r²SCAN+rVV10 single point with band energies, 6 runs (10 atoms, 40 k-points): from 9 s (bands at 66 k-points) to 20 s (bands at 320 k-points) on 16 vCPUs (Intel Xeon), summing to 86 s.", "BoltzTraP2, band interpolation and Boltzmann transport (10 atoms, 3 bands, 724 irreducible k-points): 21 s on 4 vCPUs (AMD EPYC).", "Together these used 24 vCPU-minutes."]}}